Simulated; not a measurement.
{"material": "amorphous Sc₂Si₂O₇ on 4H-SiC", "family": "amorphous insulators on GaN and silicon carbide", "design": {"channel": "4H-SiC", "host": "Si", "guest": "Sc", "share": 0.5, "nitrogen": 0}, "what": "one periodic stack of amorphous Sc₂Si₂O₇ and 4H-SiC(0001), with two interfaces", "formula": "Sc18C120H24O75Si138", "method": "Quenched from the melt with the learned potential PET-MAD, and partly relaxed in r²SCAN with the channel's inner planes held. The barriers use this stack's line-up, HSE06 edges for the channel, and dielectric-dependent PBE0 edges for the vibrating glass. The channel is two mirrored halves, whose backs are capped with hydrogen and face each other across a gap.", "check_against_measurements": {"summary": "Barriers for holes were compared with 18 photoemission values from three groups, mostly of simple oxides on GaN. A change of insulator within one group's values was 0.63 eV off, against 1.03 eV for predicting no change, but among the metal oxides alone it was hardly better than predicting no change. Barriers for electrons failed the same check (1.6 eV off, no better than no change), and oxynitrides, the interface's own dipole and the other properties are unchecked.", "properties": {"barrier for holes": {"bar": "missed, with an error in a change of 0.63 eV, where 0.5 was allowed and predicting no change gives 1.03", "least_change_taken_as_resolved": "0.65 eV"}}, "failed": {"barrier for electrons": "an error in a change of 1.63 eV, against a bar of 0.50 and 1.60 for predicting no change"}}, "known_limit": "Against 12 measured cases on GaN and SiC, ten of this method's conduction edges were within about 0.8 eV, as often high as low. MgO's was about 3 eV too low, and that of an oxide of Al and Ti 1.5 eV too high. So a change in the barrier for electrons between insulators was no better than predicting none.", "caveats": ["By our own rule, a cell is partly crystallised if its cations' strongest Bragg peak is over half a perfect crystal's. Glassy ones have 0.15 to 0.4 of it, and some lie between.", "The hybrid's gaps of these glasses can miss those of real films by about 2 eV either way. Silica's is 9.9 eV against a measured 8.9 (Afanas'ev and Stesmans, 2000), and MgO's barriers on GaN are 2.3 eV for holes and 0.1 for electrons, against a measured 1.2 and 2.8 (Supardan and colleagues, 2019)."], "against_photoemission": "This very pair wasn't compared. In the check's SiO₂ on 4H-SiC, the insulator's conduction edge over the channel's valence edge is 0.13 eV above one group's measured value, and the barrier for holes is 0.88 eV above one group's measured value. This design may miss by another amount.", "quench_ps": 13.8, "partly_crystallised": false, "strongest_bragg_peak_of_the_cations": 0.173, "barriers_ev": {"electrons": 1.348, "holes": 2.978}, "r2scan_gap_at_one_k_point_ev": 2.826, "largest_force_left_ev_angstrom": 0.043, "structure_from_learned_potential": {"lattice_angstrom": [[9.228, 5.328, 0.0], [-9.228, 5.328, 0.0], [0.0, 0.0, 44.726]], "sites_fractional": [["Si", 0.0017, 0.4999, 0.6103], ["Si", 0.1691, 0.8341, 0.6126], ["Si", 0.9968, 0.9974, 0.6146], ["Si", 0.1681, 0.3356, 0.6126], ["Si", 0.3322, 0.6672, 0.6102], ["Si", 0.3298, 0.1621, 0.6156], ["Si", 0.5023, 0.5026, 0.612], ["Si", 0.6665, 0.8304, 0.6115], ["Si", 0.5051, 0.0017, 0.614], ["Si", 0.6656, 0.3329, 0.6123], ["Si", 0.8381, 0.6673, 0.6114], ["Si", 0.8339, 0.1676, 0.612], ["C", 0.1667, 0.6678, 0.597], ["C", 0.3375, 0.002, 0.5996], ["C", 0.1655, 0.166, 0.6006], ["C", 0.3351, 0.5001, 0.5979], ["C", 0.5011, 0.8337, 0.5988], ["C", 0.4965, 0.3318, 0.6], ["C", 0.6693, 0.6659, 0.598], ["C", 0.8318, 0.9981, 0.5987], ["C", 0.6674, 0.1679, 0.5985], ["C", 0.8336, 0.4987, 0.5983], ["C", 0.002, 0.8352, 0.5986], ["C", 0.0018, 0.3327, 0.5978], ["Si", 0.1666, 0.6672, 0.5556], ["Si", 0.3344, 0.0009, 0.5571], ["Si", 0.1664, 0.1664, 0.5573], ["Si", 0.3334, 0.4995, 0.556], ["Si", 0.5002, 0.834, 0.5563], ["Si", 0.4986, 0.3324, 0.557], ["Si", 0.6672, 0.6666, 0.556], ["Si", 0.8332, 0.9995, 0.5566], ["Si", 0.6663, 0.1667, 0.5565], ["Si", 0.8333, 0.4996, 0.5561], ["Si", 0.0004, 0.8341, 0.5566], ["Si", 0.0005, 0.3329, 0.556], ["C", 0.1667, 0.5, 0.5425], ["C", 0.3333, 0.8333, 0.5425], ["C", 0.1667, 1.0, 0.5425], ["C", 0.3333, 0.3333, 0.5425], ["C", 0.5, 0.6667, 0.5425], ["C", 0.5, 0.1667, 0.5425], ["C", 0.6667, 0.5, 0.5425], ["C", 0.8333, 0.8333, 0.5425], ["C", 0.6667, 1.0, 0.5425], ["C", 0.8333, 0.3333, 0.5425], ["C", 0.0, 0.6667, 0.5425], ["C", 0.0, 0.1667, 0.5425], ["Si", 0.1667, 0.5, 0.5001], ["Si", 0.3333, 0.8333, 0.5001], ["Si", 0.1667, 1.0, 0.5001], ["Si", 0.3333, 0.3333, 0.5001], ["Si", 0.5, 0.6667, 0.5001], ["Si", 0.5, 0.1667, 0.5001], ["Si", 0.6667, 0.5, 0.5001], ["Si", 0.8333, 0.8333, 0.5001], ["Si", 0.6667, 1.0, 0.5001], ["Si", 0.8333, 0.3333, 0.5001], ["Si", 0.0, 0.6667, 0.5001], ["Si", 0.0, 0.1667, 0.5001], ["C", 0.1667, 0.6667, 0.486], ["C", 0.3333, 0.0, 0.486], ["C", 0.1667, 0.1667, 0.486], ["C", 0.3333, 0.5, 0.486], ["C", 0.5, 0.8333, 0.486], ["C", 0.5, 0.3333, 0.486], ["C", 0.6667, 0.6667, 0.486], ["C", 0.8333, 0.0, 0.486], ["C", 0.6667, 0.1667, 0.486], ["C", 0.8333, 0.5, 0.486], ["C", 0.0, 0.8333, 0.486], ["C", 0.0, 0.3333, 0.486], ["Si", 0.1667, 0.6667, 0.4438], ["Si", 0.3333, 0.0, 0.4438], ["Si", 0.1667, 0.1667, 0.4438], ["Si", 0.3333, 0.5, 0.4438], ["Si", 0.5, 0.8333, 0.4438], ["Si", 0.5, 0.3333, 0.4438], ["Si", 0.6667, 0.6667, 0.4438], ["Si", 0.8333, 0.0, 0.4438], ["Si", 0.6667, 0.1667, 0.4438], ["Si", 0.8333, 0.5, 0.4438], ["Si", 0.0, 0.8333, 0.4438], ["Si", 0.0, 0.3333, 0.4438], ["C", 1.0, 0.5, 0.4299], ["C", 0.1667, 0.8333, 0.4299], ["C", 0.0, 0.0, 0.4299], ["C", 0.1667, 0.3333, 0.4299], ["C", 0.3333, 0.6667, 0.4299], ["C", 0.3333, 0.1667, 0.4299], ["C", 0.5, 0.5, 0.4299], ["C", 0.6667, 0.8333, 0.4299], ["C", 0.5, 1.0, 0.4299], ["C", 0.6667, 0.3333, 0.4299], ["C", 0.8333, 0.6667, 0.4299], ["C", 0.8333, 0.1667, 0.4299], ["Si", 1.0, 0.5, 0.3875], ["Si", 0.1667, 0.8333, 0.3875], ["Si", 0.0, 0.0, 0.3875], ["Si", 0.1667, 0.3333, 0.3875], ["Si", 0.3333, 0.6667, 0.3875], ["Si", 0.3333, 0.1667, 0.3875], ["Si", 0.5, 0.5, 0.3875], ["Si", 0.6667, 0.8333, 0.3875], ["Si", 0.5, 1.0, 0.3875], ["Si", 0.6667, 0.3333, 0.3875], ["Si", 0.8333, 0.6667, 0.3875], ["Si", 0.8333, 0.1667, 0.3875], ["C", 0.1667, 0.6667, 0.3734], ["C", 0.3333, 0.0, 0.3734], ["C", 0.1667, 0.1667, 0.3734], ["C", 0.3333, 0.5, 0.3734], ["C", 0.5, 0.8333, 0.3734], ["C", 0.5, 0.3333, 0.3734], ["C", 0.6667, 0.6667, 0.3734], ["C", 0.8333, 0.0, 0.3734], ["C", 0.6667, 0.1667, 0.3734], ["C", 0.8333, 0.5, 0.3734], ["C", 0.0, 0.8333, 0.3734], ["C", 0.0, 0.3333, 0.3734], ["H", 0.1667, 0.6667, 0.3495], ["H", 0.3333, 0.0, 0.3495], ["H", 0.1667, 0.1667, 0.3495], ["H", 0.3333, 0.5, 0.3495], ["H", 0.5, 0.8333, 0.3495], ["H", 0.5, 0.3333, 0.3495], ["H", 0.6667, 0.6667, 0.3495], ["H", 0.8333, 0.0, 0.3495], ["H", 0.6667, 0.1667, 0.3495], ["H", 0.8333, 0.5, 0.3495], ["H", 0.0, 0.8333, 0.3495], ["H", 0.0, 0.3333, 0.3495], ["Si", 0.0029, 0.5022, 0.0016], ["Si", 0.1652, 0.8342, 0.0017], ["Si", 0.0006, 0.0014, 0.0002], ["Si", 0.1664, 0.3308, 0.9994], ["Si", 0.3314, 0.6701, 0.0003], ["Si", 0.33, 0.1658, 0.9998], ["Si", 0.5021, 0.5013, 0.9974], ["Si", 0.6653, 0.8311, 0.9989], ["Si", 0.4967, 0.0022, 0.0015], ["Si", 0.6664, 0.3297, 0.9986], ["Si", 0.8328, 0.667, 0.999], ["Si", 0.8336, 0.1715, 0.0003], ["C", 0.1673, 0.6687, 0.0159], ["C", 0.3304, 0.0014, 0.0148], ["C", 0.166, 0.167, 0.0151], ["C", 0.3334, 0.5011, 0.012], ["C", 0.5003, 0.8338, 0.0137], ["C", 0.5002, 0.333, 0.0122], ["C", 0.6662, 0.6667, 0.0137], ["C", 0.8319, 0.0007, 0.0125], ["C", 0.6663, 0.1671, 0.0148], ["C", 0.8323, 0.4989, 0.0131], ["C", 0.998, 0.8338, 0.014], ["C", 0.0023, 0.3345, 0.0142], ["Si", 0.167, 0.667, 0.0571], ["Si", 0.3326, 0.0006, 0.0567], ["Si", 0.1666, 0.1667, 0.0566], ["Si", 0.3335, 0.5002, 0.0555], ["Si", 0.5002, 0.833, 0.0562], ["Si", 0.5003, 0.3335, 0.0554], ["Si", 0.6664, 0.6666, 0.0558], ["Si", 0.8328, 0.9998, 0.0558], ["Si", 0.6668, 0.1671, 0.0565], ["Si", 0.8326, 0.4997, 0.0558], ["Si", 0.9994, 0.8334, 0.0562], ["Si", 0.0007, 0.3334, 0.0564], ["C", 0.1667, 0.5, 0.0702], ["C", 0.3333, 0.8333, 0.0702], ["C", 0.1667, 1.0, 0.0702], ["C", 0.3333, 0.3333, 0.0702], ["C", 0.5, 0.6667, 0.0702], ["C", 0.5, 0.1667, 0.0702], ["C", 0.6667, 0.5, 0.0702], ["C", 0.8333, 0.8333, 0.0702], ["C", 0.6667, 1.0, 0.0702], ["C", 0.8333, 0.3333, 0.0702], ["C", 0.0, 0.6667, 0.0702], ["C", 0.0, 0.1667, 0.0702], ["Si", 0.1667, 0.5, 0.1126], ["Si", 0.3333, 0.8333, 0.1126], ["Si", 0.1667, 1.0, 0.1126], ["Si", 0.3333, 0.3333, 0.1126], ["Si", 0.5, 0.6667, 0.1126], ["Si", 0.5, 0.1667, 0.1126], ["Si", 0.6667, 0.5, 0.1126], ["Si", 0.8333, 0.8333, 0.1126], ["Si", 0.6667, 1.0, 0.1126], ["Si", 0.8333, 0.3333, 0.1126], ["Si", 0.0, 0.6667, 0.1126], ["Si", 0.0, 0.1667, 0.1126], ["C", 0.1667, 0.6667, 0.1267], ["C", 0.3333, 0.0, 0.1267], ["C", 0.1667, 0.1667, 0.1267], ["C", 0.3333, 0.5, 0.1267], ["C", 0.5, 0.8333, 0.1267], ["C", 0.5, 0.3333, 0.1267], ["C", 0.6667, 0.6667, 0.1267], ["C", 0.8333, 0.0, 0.1267], ["C", 0.6667, 0.1667, 0.1267], ["C", 0.8333, 0.5, 0.1267], ["C", 0.0, 0.8333, 0.1267], ["C", 0.0, 0.3333, 0.1267], ["Si", 0.1667, 0.6667, 0.1689], ["Si", 0.3333, 0.0, 0.1689], ["Si", 0.1667, 0.1667, 0.1689], ["Si", 0.3333, 0.5, 0.1689], ["Si", 0.5, 0.8333, 0.1689], ["Si", 0.5, 0.3333, 0.1689], ["Si", 0.6667, 0.6667, 0.1689], ["Si", 0.8333, 0.0, 0.1689], ["Si", 0.6667, 0.1667, 0.1689], ["Si", 0.8333, 0.5, 0.1689], ["Si", 0.0, 0.8333, 0.1689], ["Si", 0.0, 0.3333, 0.1689], ["C", 1.0, 0.5, 0.1828], ["C", 0.1667, 0.8333, 0.1828], ["C", 0.0, 0.0, 0.1828], ["C", 0.1667, 0.3333, 0.1828], ["C", 0.3333, 0.6667, 0.1828], ["C", 0.3333, 0.1667, 0.1828], ["C", 0.5, 0.5, 0.1828], ["C", 0.6667, 0.8333, 0.1828], ["C", 0.5, 1.0, 0.1828], ["C", 0.6667, 0.3333, 0.1828], ["C", 0.8333, 0.6667, 0.1828], ["C", 0.8333, 0.1667, 0.1828], ["Si", 1.0, 0.5, 0.2252], ["Si", 0.1667, 0.8333, 0.2252], ["Si", 0.0, 0.0, 0.2252], ["Si", 0.1667, 0.3333, 0.2252], ["Si", 0.3333, 0.6667, 0.2252], ["Si", 0.3333, 0.1667, 0.2252], ["Si", 0.5, 0.5, 0.2252], ["Si", 0.6667, 0.8333, 0.2252], ["Si", 0.5, 1.0, 0.2252], ["Si", 0.6667, 0.3333, 0.2252], ["Si", 0.8333, 0.6667, 0.2252], ["Si", 0.8333, 0.1667, 0.2252], ["C", 0.1667, 0.6667, 0.2393], ["C", 0.3333, 0.0, 0.2393], ["C", 0.1667, 0.1667, 0.2393], ["C", 0.3333, 0.5, 0.2393], ["C", 0.5, 0.8333, 0.2393], ["C", 0.5, 0.3333, 0.2393], ["C", 0.6667, 0.6667, 0.2393], ["C", 0.8333, 0.0, 0.2393], ["C", 0.6667, 0.1667, 0.2393], ["C", 0.8333, 0.5, 0.2393], ["C", 0.0, 0.8333, 0.2393], ["C", 0.0, 0.3333, 0.2393], ["H", 0.1667, 0.6667, 0.2632], ["H", 0.3333, 0.0, 0.2632], ["H", 0.1667, 0.1667, 0.2632], ["H", 0.3333, 0.5, 0.2632], ["H", 0.5, 0.8333, 0.2632], ["H", 0.5, 0.3333, 0.2632], ["H", 0.6667, 0.6667, 0.2632], ["H", 0.8333, 0.0, 0.2632], ["H", 0.6667, 0.1667, 0.2632], ["H", 0.8333, 0.5, 0.2632], ["H", 0.0, 0.8333, 0.2632], ["H", 0.0, 0.3333, 0.2632], ["Si", 0.1625, 0.1596, 0.9496], ["Si", 0.3872, 0.657, 0.8797], ["O", 0.6617, 0.3379, 0.6483], ["O", 0.3878, 0.936, 0.6999], ["Si", 0.7443, 0.2382, 0.9412], ["O", 0.5117, 0.5244, 0.6494], ["O", 0.4758, 0.6588, 0.6966], ["O", 0.0412, 0.9209, 0.7751], ["Sc", 0.1983, 0.6886, 0.8376], ["Si", 0.1689, 0.514, 0.6606], ["Si", 0.9566, 0.8695, 0.8057], ["O", 0.1773, 0.2244, 0.8567], ["O", 0.0289, 0.2935, 0.8983], ["Sc", 0.57, 0.5138, 0.8634], ["Sc", 0.3152, 0.27, 0.6889], ["O", 0.6916, 0.3927, 0.8467], ["O", 0.4757, 0.1371, 0.8187], ["O", 0.9086, 0.0385, 0.8792], ["Si", 0.6494, 0.3356, 0.6843], ["O", 0.8241, 0.3441, 0.9126], ["O", 0.6532, 0.9523, 0.699], ["O", 0.6557, 0.821, 0.9614], ["O", 0.4319, 0.7398, 0.8464], ["O", 0.8915, 0.3128, 0.8512], ["Sc", 0.2126, 0.9345, 0.6865], ["O", 0.4437, 0.5478, 0.8888], ["O", 0.9808, 0.5835, 0.8552], ["O", 0.6142, 0.1092, 0.86], ["O", 0.6581, 0.6966, 0.8389], ["O", 0.4867, 0.006, 0.9659], ["O", 0.5141, 0.5093, 0.9613], ["O", 0.0368, 0.3986, 0.7432], ["Sc", 0.7998, 0.1642, 0.8846], ["O", 0.1785, 0.3674, 0.6501], ["O", 0.1643, 0.3051, 0.9627], ["O", 0.6092, 0.8948, 0.8027], ["O", 0.8364, 0.1688, 0.6479], ["O", 0.0077, 0.7447, 0.699], ["O", 0.8478, 0.691, 0.8017], ["Sc", 0.9916, 0.3179, 0.7864], ["O", 0.2274, 0.0973, 0.7149], ["Si", 0.2454, 0.7923, 0.7738], ["Sc", 0.4844, 0.9511, 0.8271], ["Sc", 0.212, 0.0902, 0.7622], ["O", 0.1626, 0.5431, 0.695], ["O", 0.8387, 0.1974, 0.9642], ["O", 0.0337, 0.8968, 0.8386], ["Si", 0.7696, 0.987, 0.7888], ["O", 0.2876, 0.8935, 0.8457], ["O", 0.2148, 0.5652, 0.8713], ["O", 0.159, 0.3957, 0.8131], ["Si", 0.2509, 0.324, 0.8253], ["O", 0.4858, 0.6645, 0.7581], ["O", 0.7257, 0.698, 0.6935], ["Sc", 0.0261, 0.4844, 0.894], ["O", 0.3161, 0.6887, 0.963], ["O", 0.7429, 0.6719, 0.8932], ["O", 0.866, 0.9523, 0.8126], ["Sc", 0.3188, 0.5865, 0.7286], ["O", 0.4457, 0.7864, 0.9032], ["Sc", 0.2642, 0.0692, 0.8411], ["Si", 0.5485, 0.0156, 0.6867], ["O", 0.0216, 0.5009, 0.6467], ["O", 0.526, 0.0028, 0.65], ["O", 0.9928, 0.1831, 0.7038], ["O", 0.7807, 0.927, 0.7567], ["O", 0.4367, 0.2372, 0.8671], ["O", 0.9819, 0.9922, 0.6508], ["Si", 0.1577, 0.6742, 0.9512], ["O", 0.8395, 0.6616, 0.6478], ["O", 0.8806, 0.4508, 0.803], ["O", 0.8062, 0.151, 0.7899], ["O", 0.6416, 0.1888, 0.6958], ["O", 0.2562, 0.3758, 0.7211], ["Si", 0.9199, 0.6057, 0.7861], ["O", 0.093, 0.7028, 0.7946], ["O", 0.3153, 0.6504, 0.6466], ["O", 0.0284, 0.5214, 0.9653], ["Sc", 0.5277, 0.8875, 0.9396], ["O", 0.1603, 0.8162, 0.9652], ["Si", 0.5838, 0.6677, 0.6706], ["O", 0.6595, 0.8117, 0.6489], ["Sc", 0.8577, 0.0453, 0.6758], ["O", 0.6722, 0.3128, 0.9618], ["O", 0.1328, 0.6628, 0.9166], ["O", 0.1724, 0.8351, 0.6481], ["Sc", 0.8331, 0.8288, 0.863], ["O", 0.3051, 0.1599, 0.9632], ["Sc", 0.0125, 0.5652, 0.7211], ["Si", 0.0841, 0.2792, 0.7312], ["O", 0.8289, 0.6708, 0.9628], ["O", 0.887, 0.5703, 0.7521], ["Sc", 0.6761, 0.6551, 0.9374], ["O", 0.3377, 0.7553, 0.798], ["O", 0.2111, 0.6959, 0.7435], ["O", 0.5207, 0.3562, 0.6967], ["O", 0.3158, 0.1524, 0.6523], ["Sc", 0.6418, 0.793, 0.7297], ["Si", 0.8518, 0.6546, 0.6833], ["Si", 0.8605, 0.4353, 0.8397], ["O", 0.0178, 0.0192, 0.9635], ["Sc", 0.4978, 0.6745, 0.8086], ["O", 0.4164, 0.459, 0.8276], ["Si", 0.5581, 0.22, 0.8494], ["Si", 0.0731, 0.1795, 0.8868], ["O", 0.0776, 0.2, 0.7623], ["O", 0.3026, 0.9596, 0.7691], ["O", 0.8049, 0.4868, 0.6938], ["O", 0.2509, 0.1922, 0.8059], ["O", 0.6658, 0.0863, 0.9213], ["O", 0.1546, 0.1438, 0.9134]]}, "structure_after_r2scan": {"lattice_angstrom": [[9.228, 5.328, 0.0], [-9.228, 5.328, 0.0], [0.0, 0.0, 44.726]], "sites_fractional": [["Si", 0.0016, 0.4999, 0.6105], ["Si", 0.1689, 0.8334, 0.6126], ["Si", 0.9973, 0.9972, 0.6145], ["Si", 0.1682, 0.3357, 0.6126], ["Si", 0.3322, 0.6671, 0.6103], ["Si", 0.3299, 0.1622, 0.6156], ["Si", 0.5026, 0.5031, 0.6121], ["Si", 0.6665, 0.8306, 0.6115], ["Si", 0.505, 0.0017, 0.6141], ["Si", 0.6657, 0.333, 0.6125], ["Si", 0.838, 0.6671, 0.6115], ["Si", 0.8341, 0.168, 0.6122], ["C", 0.1667, 0.6675, 0.5971], ["C", 0.3373, 0.0017, 0.5998], ["C", 0.1657, 0.1662, 0.6006], ["C", 0.3354, 0.5003, 0.598], ["C", 0.5011, 0.8337, 0.599], ["C", 0.497, 0.3323, 0.6002], ["C", 0.6697, 0.6663, 0.5982], ["C", 0.832, 0.9984, 0.5989], ["C", 0.6674, 0.168, 0.5987], ["C", 0.8335, 0.4987, 0.5985], ["C", 0.002, 0.8347, 0.5987], ["C", 0.0017, 0.3329, 0.5979], ["Si", 0.1666, 0.6671, 0.5557], ["Si", 0.3345, 0.0008, 0.5572], ["Si", 0.1664, 0.1665, 0.5573], ["Si", 0.3335, 0.4994, 0.5561], ["Si", 0.5001, 0.8339, 0.5564], ["Si", 0.4986, 0.3324, 0.5571], ["Si", 0.6673, 0.6666, 0.5561], ["Si", 0.8331, 0.9994, 0.5566], ["Si", 0.6664, 0.1667, 0.5566], ["Si", 0.8334, 0.4996, 0.5562], ["Si", 0.0004, 0.8339, 0.5566], ["Si", 0.0004, 0.3329, 0.5561], ["C", 0.1667, 0.5, 0.5425], ["C", 0.3333, 0.8333, 0.5425], ["C", 0.1667, 1.0, 0.5425], ["C", 0.3333, 0.3333, 0.5425], ["C", 0.5, 0.6667, 0.5425], ["C", 0.5, 0.1667, 0.5425], ["C", 0.6667, 0.5, 0.5425], ["C", 0.8333, 0.8333, 0.5425], ["C", 0.6667, 1.0, 0.5425], ["C", 0.8333, 0.3333, 0.5425], ["C", 0.0, 0.6667, 0.5425], ["C", 0.0, 0.1667, 0.5425], ["Si", 0.1667, 0.5, 0.5001], ["Si", 0.3333, 0.8333, 0.5001], ["Si", 0.1667, 1.0, 0.5001], ["Si", 0.3333, 0.3333, 0.5001], ["Si", 0.5, 0.6667, 0.5001], ["Si", 0.5, 0.1667, 0.5001], ["Si", 0.6667, 0.5, 0.5001], ["Si", 0.8333, 0.8333, 0.5001], ["Si", 0.6667, 1.0, 0.5001], ["Si", 0.8333, 0.3333, 0.5001], ["Si", 0.0, 0.6667, 0.5001], ["Si", 0.0, 0.1667, 0.5001], ["C", 0.1667, 0.6667, 0.486], ["C", 0.3333, 0.0, 0.486], ["C", 0.1667, 0.1667, 0.486], ["C", 0.3333, 0.5, 0.486], ["C", 0.5, 0.8333, 0.486], ["C", 0.5, 0.3333, 0.486], ["C", 0.6667, 0.6667, 0.486], ["C", 0.8333, 0.0, 0.486], ["C", 0.6667, 0.1667, 0.486], ["C", 0.8333, 0.5, 0.486], ["C", 0.0, 0.8333, 0.486], ["C", 0.0, 0.3333, 0.486], ["Si", 0.1667, 0.6667, 0.4438], ["Si", 0.3333, 0.0, 0.4438], ["Si", 0.1667, 0.1667, 0.4438], ["Si", 0.3333, 0.5, 0.4438], ["Si", 0.5, 0.8333, 0.4438], ["Si", 0.5, 0.3333, 0.4438], ["Si", 0.6667, 0.6667, 0.4438], ["Si", 0.8333, 0.0, 0.4438], ["Si", 0.6667, 0.1667, 0.4438], ["Si", 0.8333, 0.5, 0.4438], ["Si", 0.0, 0.8333, 0.4438], ["Si", 0.0, 0.3333, 0.4438], ["C", 1.0, 0.5, 0.4299], ["C", 0.1667, 0.8333, 0.4299], ["C", 0.0, 0.0, 0.4299], ["C", 0.1667, 0.3333, 0.4299], ["C", 0.3333, 0.6667, 0.4299], ["C", 0.3333, 0.1667, 0.4299], ["C", 0.5, 0.5, 0.4299], ["C", 0.6667, 0.8333, 0.4299], ["C", 0.5, 1.0, 0.4299], ["C", 0.6667, 0.3333, 0.4299], ["C", 0.8333, 0.6667, 0.4299], ["C", 0.8333, 0.1667, 0.4299], ["Si", 1.0, 0.5, 0.3875], ["Si", 0.1667, 0.8333, 0.3875], ["Si", 0.0, 0.0, 0.3875], ["Si", 0.1667, 0.3333, 0.3875], ["Si", 0.3333, 0.6667, 0.3875], ["Si", 0.3333, 0.1667, 0.3875], ["Si", 0.5, 0.5, 0.3875], ["Si", 0.6667, 0.8333, 0.3875], ["Si", 0.5, 1.0, 0.3875], ["Si", 0.6667, 0.3333, 0.3875], ["Si", 0.8333, 0.6667, 0.3875], ["Si", 0.8333, 0.1667, 0.3875], ["C", 0.1667, 0.6667, 0.3734], ["C", 0.3333, 0.0, 0.3734], ["C", 0.1667, 0.1667, 0.3734], ["C", 0.3333, 0.5, 0.3734], ["C", 0.5, 0.8333, 0.3734], ["C", 0.5, 0.3333, 0.3734], ["C", 0.6667, 0.6667, 0.3734], ["C", 0.8333, 0.0, 0.3734], ["C", 0.6667, 0.1667, 0.3734], ["C", 0.8333, 0.5, 0.3734], ["C", 0.0, 0.8333, 0.3734], ["C", 0.0, 0.3333, 0.3734], ["H", 0.1667, 0.6667, 0.3495], ["H", 0.3333, 0.0, 0.3495], ["H", 0.1667, 0.1667, 0.3495], ["H", 0.3333, 0.5, 0.3495], ["H", 0.5, 0.8333, 0.3495], ["H", 0.5, 0.3333, 0.3495], ["H", 0.6667, 0.6667, 0.3495], ["H", 0.8333, 0.0, 0.3495], ["H", 0.6667, 0.1667, 0.3495], ["H", 0.8333, 0.5, 0.3495], ["H", 0.0, 0.8333, 0.3495], ["H", 0.0, 0.3333, 0.3495], ["Si", 0.0018, 0.5007, 0.0017], ["Si", 0.1644, 0.833, 0.0017], ["Si", 0.0001, 0.0005, 0.0004], ["Si", 0.1656, 0.3296, 0.9996], ["Si", 0.3303, 0.6686, 0.0006], ["Si", 0.3296, 0.1647, 0.0], ["Si", 0.5012, 0.5001, 0.9978], ["Si", 0.6646, 0.8305, 0.9992], ["Si", 0.4963, 0.0014, 0.0017], ["Si", 0.6656, 0.3285, 0.999], ["Si", 0.8321, 0.6662, 0.9993], ["Si", 0.8328, 0.1701, 0.0006], ["C", 0.1663, 0.6674, 0.0159], ["C", 0.3298, 0.0003, 0.0148], ["C", 0.1656, 0.1662, 0.0153], ["C", 0.3326, 0.5002, 0.0121], ["C", 0.4993, 0.8328, 0.0138], ["C", 0.4996, 0.332, 0.0123], ["C", 0.6656, 0.666, 0.0138], ["C", 0.8315, 0.9999, 0.0126], ["C", 0.6658, 0.166, 0.0151], ["C", 0.8317, 0.498, 0.0131], ["C", 0.9976, 0.833, 0.014], ["C", 0.0015, 0.3334, 0.0142], ["Si", 0.1668, 0.6668, 0.0571], ["Si", 0.3324, 0.0003, 0.0566], ["Si", 0.1665, 0.1665, 0.0566], ["Si", 0.3332, 0.4999, 0.0555], ["Si", 0.5, 0.8328, 0.0562], ["Si", 0.5001, 0.3331, 0.0555], ["Si", 0.6663, 0.6665, 0.0559], ["Si", 0.8327, 0.9997, 0.0558], ["Si", 0.6666, 0.1669, 0.0566], ["Si", 0.8325, 0.4994, 0.0558], ["Si", 0.9994, 0.8333, 0.0562], ["Si", 0.0006, 0.3332, 0.0564], ["C", 0.1667, 0.5, 0.0702], ["C", 0.3333, 0.8333, 0.0702], ["C", 0.1667, 1.0, 0.0702], ["C", 0.3333, 0.3333, 0.0702], ["C", 0.5, 0.6667, 0.0702], ["C", 0.5, 0.1667, 0.0702], ["C", 0.6667, 0.5, 0.0702], ["C", 0.8333, 0.8333, 0.0702], ["C", 0.6667, 1.0, 0.0702], ["C", 0.8333, 0.3333, 0.0702], ["C", 0.0, 0.6667, 0.0702], ["C", 0.0, 0.1667, 0.0702], ["Si", 0.1667, 0.5, 0.1126], ["Si", 0.3333, 0.8333, 0.1126], ["Si", 0.1667, 1.0, 0.1126], ["Si", 0.3333, 0.3333, 0.1126], ["Si", 0.5, 0.6667, 0.1126], ["Si", 0.5, 0.1667, 0.1126], ["Si", 0.6667, 0.5, 0.1126], ["Si", 0.8333, 0.8333, 0.1126], ["Si", 0.6667, 1.0, 0.1126], ["Si", 0.8333, 0.3333, 0.1126], ["Si", 0.0, 0.6667, 0.1126], ["Si", 0.0, 0.1667, 0.1126], ["C", 0.1667, 0.6667, 0.1267], ["C", 0.3333, 0.0, 0.1267], ["C", 0.1667, 0.1667, 0.1267], ["C", 0.3333, 0.5, 0.1267], ["C", 0.5, 0.8333, 0.1267], ["C", 0.5, 0.3333, 0.1267], ["C", 0.6667, 0.6667, 0.1267], ["C", 0.8333, 0.0, 0.1267], ["C", 0.6667, 0.1667, 0.1267], ["C", 0.8333, 0.5, 0.1267], ["C", 0.0, 0.8333, 0.1267], ["C", 0.0, 0.3333, 0.1267], ["Si", 0.1667, 0.6667, 0.1689], ["Si", 0.3333, 0.0, 0.1689], ["Si", 0.1667, 0.1667, 0.1689], ["Si", 0.3333, 0.5, 0.1689], ["Si", 0.5, 0.8333, 0.1689], ["Si", 0.5, 0.3333, 0.1689], ["Si", 0.6667, 0.6667, 0.1689], ["Si", 0.8333, 0.0, 0.1689], ["Si", 0.6667, 0.1667, 0.1689], ["Si", 0.8333, 0.5, 0.1689], ["Si", 0.0, 0.8333, 0.1689], ["Si", 0.0, 0.3333, 0.1689], ["C", 1.0, 0.5, 0.1828], ["C", 0.1667, 0.8333, 0.1828], ["C", 0.0, 0.0, 0.1828], ["C", 0.1667, 0.3333, 0.1828], ["C", 0.3333, 0.6667, 0.1828], ["C", 0.3333, 0.1667, 0.1828], ["C", 0.5, 0.5, 0.1828], ["C", 0.6667, 0.8333, 0.1828], ["C", 0.5, 1.0, 0.1828], ["C", 0.6667, 0.3333, 0.1828], ["C", 0.8333, 0.6667, 0.1828], ["C", 0.8333, 0.1667, 0.1828], ["Si", 1.0, 0.5, 0.2252], ["Si", 0.1667, 0.8333, 0.2252], ["Si", 0.0, 0.0, 0.2252], ["Si", 0.1667, 0.3333, 0.2252], ["Si", 0.3333, 0.6667, 0.2252], ["Si", 0.3333, 0.1667, 0.2252], ["Si", 0.5, 0.5, 0.2252], ["Si", 0.6667, 0.8333, 0.2252], ["Si", 0.5, 1.0, 0.2252], ["Si", 0.6667, 0.3333, 0.2252], ["Si", 0.8333, 0.6667, 0.2252], ["Si", 0.8333, 0.1667, 0.2252], ["C", 0.1667, 0.6667, 0.2393], ["C", 0.3333, 0.0, 0.2393], ["C", 0.1667, 0.1667, 0.2393], ["C", 0.3333, 0.5, 0.2393], ["C", 0.5, 0.8333, 0.2393], ["C", 0.5, 0.3333, 0.2393], ["C", 0.6667, 0.6667, 0.2393], ["C", 0.8333, 0.0, 0.2393], ["C", 0.6667, 0.1667, 0.2393], ["C", 0.8333, 0.5, 0.2393], ["C", 0.0, 0.8333, 0.2393], ["C", 0.0, 0.3333, 0.2393], ["H", 0.1667, 0.6667, 0.2632], ["H", 0.3333, 0.0, 0.2632], ["H", 0.1667, 0.1667, 0.2632], ["H", 0.3333, 0.5, 0.2632], ["H", 0.5, 0.8333, 0.2632], ["H", 0.5, 0.3333, 0.2632], ["H", 0.6667, 0.6667, 0.2632], ["H", 0.8333, 0.0, 0.2632], ["H", 0.6667, 0.1667, 0.2632], ["H", 0.8333, 0.5, 0.2632], ["H", 0.0, 0.8333, 0.2632], ["H", 0.0, 0.3333, 0.2632], ["Si", 0.1625, 0.1582, 0.9498], ["Si", 0.384, 0.6519, 0.8797], ["O", 0.6608, 0.3375, 0.6485], ["O", 0.3871, 0.9376, 0.7002], ["Si", 0.7407, 0.2336, 0.9417], ["O", 0.5127, 0.526, 0.6496], ["O", 0.4779, 0.6602, 0.6969], ["O", 0.0367, 0.9168, 0.7745], ["Sc", 0.1965, 0.6873, 0.8379], ["Si", 0.169, 0.5136, 0.6606], ["Si", 0.9557, 0.8656, 0.8054], ["O", 0.1747, 0.2208, 0.8569], ["O", 0.0265, 0.2883, 0.8989], ["Sc", 0.5652, 0.508, 0.8638], ["Sc", 0.313, 0.2692, 0.6886], ["O", 0.6907, 0.3914, 0.8465], ["O", 0.4741, 0.1347, 0.8189], ["O", 0.9079, 0.033, 0.8796], ["Si", 0.6481, 0.3361, 0.6844], ["O", 0.822, 0.3392, 0.9132], ["O", 0.652, 0.9537, 0.6993], ["O", 0.6528, 0.8195, 0.9616], ["O", 0.4293, 0.7357, 0.8466], ["O", 0.8935, 0.3181, 0.8536], ["Sc", 0.2125, 0.9366, 0.6856], ["O", 0.436, 0.539, 0.8886], ["O", 0.9786, 0.5862, 0.8556], ["O", 0.615, 0.1091, 0.86], ["O", 0.6546, 0.691, 0.8391], ["O", 0.4882, 0.0054, 0.9661], ["O", 0.5133, 0.5085, 0.9617], ["O", 0.0279, 0.3898, 0.7418], ["Sc", 0.798, 0.1602, 0.8854], ["O", 0.1781, 0.3668, 0.6503], ["O", 0.1638, 0.3034, 0.9629], ["O", 0.6082, 0.8908, 0.8036], ["O", 0.8371, 0.1685, 0.6482], ["O", 0.0072, 0.7454, 0.6994], ["O", 0.8467, 0.6867, 0.8019], ["Sc", 0.9898, 0.3157, 0.7854], ["O", 0.2284, 0.0973, 0.715], ["Si", 0.2443, 0.7899, 0.7741], ["Sc", 0.4836, 0.9493, 0.8271], ["Sc", 0.209, 0.0866, 0.7618], ["O", 0.1636, 0.5418, 0.6952], ["O", 0.8359, 0.1936, 0.9644], ["O", 0.0351, 0.8936, 0.838], ["Si", 0.7687, 0.9855, 0.7901], ["O", 0.2891, 0.8929, 0.8464], ["O", 0.2112, 0.5625, 0.8713], ["O", 0.1533, 0.39, 0.8131], ["Si", 0.2463, 0.3194, 0.8252], ["O", 0.4863, 0.6659, 0.7583], ["O", 0.727, 0.7002, 0.6937], ["Sc", 0.023, 0.4799, 0.8942], ["O", 0.3149, 0.6873, 0.9631], ["O", 0.7369, 0.6666, 0.8932], ["O", 0.8635, 0.9458, 0.8131], ["Sc", 0.3201, 0.5859, 0.7284], ["O", 0.4464, 0.7808, 0.9033], ["Sc", 0.2633, 0.0662, 0.8411], ["Si", 0.5478, 0.0169, 0.6868], ["O", 0.0215, 0.5007, 0.647], ["O", 0.5256, 0.0037, 0.6502], ["O", 0.9958, 0.1744, 0.7033], ["O", 0.7786, 0.9311, 0.7572], ["O", 0.4368, 0.236, 0.867], ["O", 0.983, 0.9903, 0.6507], ["Si", 0.1562, 0.6719, 0.9512], ["O", 0.8393, 0.6618, 0.648], ["O", 0.8826, 0.4491, 0.8037], ["O", 0.8077, 0.1497, 0.7932], ["O", 0.6408, 0.1899, 0.6963], ["O", 0.2554, 0.3752, 0.7213], ["Si", 0.9198, 0.6024, 0.7864], ["O", 0.0923, 0.7016, 0.7949], ["O", 0.3152, 0.6501, 0.6468], ["O", 0.0278, 0.5197, 0.9654], ["Sc", 0.5224, 0.8828, 0.9401], ["O", 0.1586, 0.8135, 0.9652], ["Si", 0.5848, 0.6691, 0.6706], ["O", 0.6609, 0.8138, 0.6492], ["Sc", 0.8555, 0.0405, 0.6749], ["O", 0.6696, 0.3094, 0.9621], ["O", 0.1318, 0.66, 0.9165], ["O", 0.1721, 0.8322, 0.6482], ["Sc", 0.8308, 0.8207, 0.863], ["O", 0.3047, 0.1583, 0.9634], ["Sc", 0.0121, 0.5633, 0.7207], ["Si", 0.082, 0.275, 0.7305], ["O", 0.8274, 0.6699, 0.9631], ["O", 0.8881, 0.5656, 0.7524], ["Sc", 0.6744, 0.6537, 0.9381], ["O", 0.3365, 0.7542, 0.7985], ["O", 0.2095, 0.6913, 0.7441], ["O", 0.5193, 0.3566, 0.6969], ["O", 0.3152, 0.1511, 0.6525], ["Sc", 0.642, 0.7957, 0.7301], ["Si", 0.8521, 0.6559, 0.6833], ["Si", 0.8609, 0.4364, 0.8403], ["O", 0.0178, 0.0179, 0.9636], ["Sc", 0.4955, 0.6698, 0.8089], ["O", 0.4114, 0.455, 0.8277], ["Si", 0.5582, 0.2188, 0.8493], ["Si", 0.0712, 0.175, 0.8872], ["O", 0.0774, 0.1993, 0.762], ["O", 0.3002, 0.9573, 0.7701], ["O", 0.8033, 0.4877, 0.6941], ["O", 0.2481, 0.1882, 0.8061], ["O", 0.6633, 0.0822, 0.9215], ["O", 0.1557, 0.1425, 0.9136]]}, "definitions": "The barrier for holes is the channel's valence edge less the insulator's, and that for electrons is the insulator's conduction edge less the channel's. By our own rule, the glass's valence edge passes over one filled level for every 20 anions, which in oxides usually puts it 0.2 to 0.7 eV under the highest, and with nitrogen can put it further. Its conduction edge passes over up to as many empty levels that are spread over fewer than ten atoms.", "run_times": ["r²SCAN and HSE06 on the channel's crystal (8 atoms): 8 s on 16 vCPUs (Intel Xeon).", "melt, quench and vibrations of the glass with PET-MAD, 6 runs (110 atoms): 1,724 to 2,504 s each on 4 vCPUs (AMD EPYC).", "r²SCAN relaxation of the glass in the DFT code, 6 runs (110 atoms): 144 to 370 s each on 16 vCPUs (AMD EPYC, Intel Xeon).", "levels of the glass in the DFT code, once with HSE06 and twice with dielectric-dependent PBE0, 6 runs (110 atoms): 204 to 1,012 s each on 16 vCPUs (AMD EPYC).", "melt and quench of the insulator on the channel with PET-MAD, 10 runs (279 atoms): 654 to 3,065 s each on 16 vCPUs (AMD EPYC, Intel Xeon).", "r²SCAN relaxation of the stack in the DFT code, 10 runs (375 atoms): 153 to 298 s each on 16 vCPUs (AMD EPYC, Intel Xeon)."]}